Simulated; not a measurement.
{"formula": "CaMgCrO4F", "space_group": "C2/c", "property": "band gap and magnetic moments under pressure", "method": {"name": "r²SCAN+U (U = 1 eV on Cr), from cells of slightly less and more volume with the shape and atoms relaxed, at 0 K", "program": "dft", "known_error": "In our tests of r²SCAN on nine mostly stiff crystals without moments, the gap's dE/d ln V was on average 1.0 eV from the measured one and its dE/dP 7 meV per GPa, though a soft crystal's error per GPa can be many times that, and those tests say nothing of a magnet's slopes."}, "notes": ["The remaining notes are on the crystal's structure and ground state.", "r²SCAN+U can choose the wrong magnetic order, or give one to a crystal that really has none."], "caution": "Some of these results are doubtful; see the notes after them.", "structure": {"cell": {"a": 6.661, "b": 8.969, "c": 7.075, "beta": 112.92}, "sites": [["Ca", "4e", 0, 0.3323, 0.25], ["Mg", "4a", 0, 0, 0], ["Cr", "4e", 0, 0.6777, 0.25], ["O", "8f", 0.1128, 0.212, 0.6205], ["O", "8f", 0.1742, 0.441, 0.922], ["F", "4e", 0, 0.0813, 0.25]], "relaxed_in": "r²SCAN+U (U = 1 eV on Cr)", "starting_structure": "a calculated one from the Open Quantum Materials Database"}, "values": {"gap_slope_with_pressure_meV_per_GPa": 3.0, "gap_slope_with_log_volume_eV": -0.27, "least_direct_gap_slope_with_log_volume_eV": -0.37, "log_moment_slope_with_log_volume": 0.18, "hydrostatic_bulk_modulus_GPa": 89.7}, "ground_state": {"method": "r²SCAN+U", "program": "dft", "energy_above_hull_meV_per_atom": 51, "band_gap_eV": 0.71, "magnetic_order": "antiferromagnetic", "kind_of_order_is_decided_in_this_method": false}, "notes_on_the_results": {"notes": ["With 2% less and more volume (steps of 0.02 in ln V), and the shape and atoms relaxed, in the same magnetic order, the pressure changes by +1.87 and −1.72 GPa, which is a bulk modulus of 89.7 GPa. Each 1% of volume changes a by 0.37%, b by 0.17% and c by 0.50%, and the angles too.", "The r²SCAN+U gap changes by +5 meV when squeezed and by −5 meV when stretched, so dE/d ln V is −0.27 eV and dE/dP is 3.0 meV per GPa.", "The least direct gap changes by +7 meV when squeezed and by −8 meV when stretched, so its dE/d ln V is −0.37 eV and its dE/dP is 4.1 meV per GPa.", "The integral of the spin density's size, which is 0.15 μB per atom, changes by −0.36% when squeezed and by +0.36% when stretched, so d ln m/d ln V is 0.18.", "Its elastic constants didn't settle whether the structure is mechanically stable, and these results are for it with its symmetry kept.", "A slope of under 1 eV in the volume is within the method's error, so even its sign is unsure.", "The remaining notes are on the crystal's structure and ground state.", "The magnetic order is undecided, since the lowest states are too close to rank with confidence.", "The gap depends on the order: in r²SCAN+U and on the same k-points, another state, with a net moment of 1.0 μB per formula unit, has a gap that is 0.27 eV narrower.", "In our tests on oxides of tetravalent or pentavalent Cr, so narrow a gap in r²SCAN with a U was typically a quarter of HSE06's. So it may be several times too narrow, though the only one that we could set against measurement was too wide."]}, "run_times": {"this_property": ["r²SCAN+U relaxation in a fixed cell, 7 runs (16 atoms, 245 k-points, spin-polarised): from 43 s (2 steps) to 86 s (5 steps) on 16 vCPUs (AMD EPYC), summing to 8.0 min.", "r²SCAN+U single point with band energies, 3 runs (16 atoms, 245 k-points, spin-polarised): from 38 s (bands at 56 k-points) to 42 s (bands at 60 k-points) on 16 vCPUs (AMD EPYC), summing to 2.0 min.", "Together these used 2.7 vCPU-hours."]}}